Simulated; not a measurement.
{"formula": "CaY2Pt2", "space_group": "P4/mbm", "property": "plasma frequency and Fermi velocity", "method": {"name": "r²SCAN", "program": "The DFT code and BoltzTraP2 26.3.1", "known_error": "In our tests on 28 metals, its plasma frequencies missed the measured ones by 13% in the median and were mostly too high, most of all in the magnets Fe and FeSn, at 1.7 and 2.6 times the measured."}, "notes": ["BoltzTraP2 interpolated the bands from 576 irreducible k-points. The sums over the Fermi surface are at 300 K, without spin–orbit coupling. The plasma frequency is Drude's, unscreened. All electrons are taken to have one mean free path λ, which isn't calculated. Correlations that make electrons heavier are left out."], "structure": {"cell": {"a": 7.845, "c": 3.878}, "sites": [["Ca", "2a", 0, 0, 0], ["Y", "4h", 0.1558, 0.6558, 0.5], ["Pt", "4g", 0.3622, 0.8622, 0]], "relaxed_in": "r²SCAN", "starting_structure": "a calculated one from the Alexandria database"}, "values": {"plasma_frequency_eV": 3.35, "rms_fermi_velocity_1e5_m_per_s": 3.59, "resistivity_times_mean_free_path_1e-16_ohm_m2": 16.6, "lowest_plasma_frequency_eV": 3.26, "highest_plasma_frequency_eV": 3.52, "resistivity_times_mean_free_path_along_best_axis_1e-16_ohm_m2": 14.7, "resistivity_times_mean_free_path_along_worst_axis_1e-16_ohm_m2": 17.8}, "ground_state": {"method": "r²SCAN", "program": "dft", "energy_above_hull_meV_per_atom": 40, "magnetic_order": "none"}, "notes_on_the_results": {"notes": ["The plasma frequency is 3.26 eV in the ab plane and 3.52 along c, with a root mean square of 3.35. On their own k-mesh, these sums have 0.80 states per eV and atom at the Fermi level.", "The resistivity times λ is 17.8 × 10⁻¹⁶ Ω m² in the ab plane and 14.7 along c, with a harmonic mean of 16.6."]}, "run_times": {"this_property": ["r²SCAN single point with band energies (10 atoms, 180 k-points, bands at 42 k-points): 22 s on 4 vCPUs (Intel Xeon).", "r²SCAN single point with band energies, 6 runs (10 atoms, 180 k-points): from 11 s (bands at 100 k-points) to 22 s (bands at 576 k-points) on 16 vCPUs (AMD EPYC), summing to 96 s.", "BoltzTraP2, band interpolation and Boltzmann transport, 4 runs (10 atoms, 6 bands): from 4 s (42 irreducible k-points) to 6 s (576 irreducible k-points) on 4 vCPUs (AMD EPYC), summing to 19 s.", "Together these used 28 vCPU-minutes."]}}